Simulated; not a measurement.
{"material": "amorphous Zn₅₃In₄₇ oxide", "family": "amorphous oxide semiconductors", "design": {"base": "Zn", "second": "In", "second_percent": 47, "third": null, "third_percent": 0, "fourth": null, "fourth_percent": 0}, "nominal_atomic_percent": {"In": 21.03, "O": 55.26, "Zn": 23.71}, "method": "The learned potential PET-MAD-S 1.6 cooled 6 melts of about 98 atoms (starting temperature 2700 to 3400 K) at 60 to 75 K/ps, with its pressure corrected to DFT's, to 45% of their starting temperature, and then to 300 K in a few ps. r²SCAN+rVV10 then relaxed each glass's atoms and volume at 0 K. Springs kept the hot anions from pairing. So fast a quench leaves more disorder than a real glass has, and the composition may really crystallise or unmix. VASP then calculated the cells in r²SCAN+rVV10 at one k-point, without spin. A cell counts as relaxed if no force is over 0.15 eV/Å. A learned potential proposes how the ions follow a strain or a field, and directions in which it slides are pinned. That can leave one cell's modulus a fifth too high. The moduli are Voigt's averages, an upper bound. Neighbours are counted within 1.32 times the cation's usual distance to its three nearest anions, and their means are over the cations. The mean bond length averages each kind of bond's median. The formation energy is from the elements' crystals and molecules, whose runs had their own cutoff and k-meshes, with no correction. The electrons' responses are plain r²SCAN's. ε∞ is from our DFT code, by perturbation theory on a 3×3×3 mesh, with the cells as VASP had relaxed them. The ions' part of κ is VASP's, with Born charges from a finite field at one k-point. The spectrum is VASP's, of independent electrons on a 3×3×3 mesh, with the empty bands raised by HSE06's shift. Tauc's line is fitted where α is 30,000 to 200,000 per cm, and no gap is given where it ends well below the cells' lowest transitions. The index is at 633 nm, from our DFT code's ε∞, with that spectrum's dispersion.", "check_against_measurements": {"summary": "Against measurements on dense films and bulk glasses of oxides and oxynitrides, this method's mean error, and its root-mean-square error in a change, were: density 1% low and 5% (45 cases); Young's modulus 18% low and 21% (29 cases); index 1% high and 3% (34 cases); dielectric constant κ 3% low and 37% (76 cases); Tauc gap 13% low and 23% (31 cases, and 1 with no value). Over amorphous materials of all sorts, they were 1% high and 2% for 50 bond lengths, and 1% high and 13% for 53 coordination numbers. No formation energy or thermal conductivity was compared. Those cases had ε∞ from VASP's finite field at one k-point, so the index and κ with our DFT code's ε∞ haven't been compared with measurements.", "properties": {"density": {"bar": "met", "least_change_taken_as_resolved": "12%"}, "Young's modulus": {"bar": "missed, with an error in a change of 21% (23% among films), against a bar of 11% and 64% for predicting no change", "least_change_taken_as_resolved": "26%"}, "refractive index": {"bar": "missed, with an error in a change of 4.1% among films, against a bar of 3.5% and 19% for predicting no change", "least_change_taken_as_resolved": "7%"}, "dielectric constant κ": {"bar": "missed, with an error in a change of 37% (45% among films), against a bar of 15% and 90% for predicting no change", "least_change_taken_as_resolved": "57%"}, "mean bond length": {"bar": "missed, with an error in a change of 2.7% among films, against a bar of 2% and 22% for predicting no change", "least_change_taken_as_resolved": "4%"}, "mean coordination number": {"bar": "missed, with an error in a change of 13% (15% among films), against a bar of 10% and 69% for predicting no change", "least_change_taken_as_resolved": "17%"}}}, "density_g_per_cm3": {"mean": 6.319, "standard_error": 0.033, "cells": 6}, "youngs_modulus_gpa": {"mean": 103.258, "standard_error": 4.341, "cells": 6}, "refractive_index": {"mean": 2.234, "standard_error": 0.015, "cells": 4}, "static_dielectric_constant": {"mean": 14.704, "standard_error": 0.265, "cells": 4}, "mean_coordination": {"mean": 4.826, "standard_error": 0.033, "cells": 6}, "mean_bond_length_angstrom": {"mean": 2.079, "standard_error": 0.005, "cells": 6}, "formation_energy_ev_per_atom": {"mean": -1.66, "standard_error": 0.006, "cells": 6}, "reuss_lower_bound_on_youngs_modulus_gpa": 96.962, "neighbours": {"In": {"O": {"number": 5.5, "median_distance_angstrom": 2.161}}, "O": {"In": {"number": 2.092, "median_distance_angstrom": 2.161}, "Zn": {"number": 1.816, "median_distance_angstrom": 1.985}}, "Zn": {"O": {"number": 4.229, "median_distance_angstrom": 1.985}}}, "notes_on_the_results": {"remarks": ["HSE06's highest filled and lowest empty levels at Γ, which may be a defect's, lie 2.23, 2.06, 1.95, 2.20 eV apart in the cells. It puts the six levels on each side of the gap 1.18 eV further apart, on average, than r²SCAN does.", "No Tauc gap is given, since the fitted line ends below the cells' lowest transitions.", "The cells' own indices are 2.196, 2.256, 2.260, 2.223, and those cells' mean density is 6.343 g/cm³.", "These cells' mean spectrum absorbs at the index's wavelength (α is about 2,000 cm⁻¹), so that figure is the real part."]}, "run_times": ["r²SCAN response to a field in our DFT code, 4 runs (96 to 103 atoms): 29 to 35 s each on one H100."]}